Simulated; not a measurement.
{"material": "amorphous Hf₅₄Zr₄₆ oxynitride with 50% N", "nominal_atomic_percent": {"Hf": 20.77, "N": 30.77, "O": 30.77, "Zr": 17.69}, "how_its_cells_were_made": "The learned potential PET-MAD-S 1.6 cooled 6 melts of about 100 atoms (starting temperature 4400 to 4500 K) at 97 to 290 K/ps, with its pressure corrected to DFT's, to 45% of their starting temperature, and then to 300 K in a few ps. VASP, in r²SCAN+rVV10 without spin, then relaxed each glass's atoms and volume at 0 K. Springs kept the hot anions from pairing. So fast a quench leaves more disorder than a real glass has, and the composition may really crystallise or unmix.", "cells": 6, "density": {"method": "The volume that VASP's r²SCAN+rVV10 gave after the learned potential's quench.", "known_error": "It was 4% from the measured density (root mean square) in 45 oxide glasses and dense films.", "g_per_cm3": 8.06}, "thermal_conductivity": {"method": "Calculated by the harmonic theory of Allen and Feldman, in r²SCAN+rVV10 without spin, by our plane-wave PAW DFT code. That relaxed each cell's atoms again at its volume, to 0.003 eV/Å, and found its force constants by perturbation theory, at 500 eV and Γ. They were interpolated to 4×4×4 wavevectors, with the long-ranged forces of the Born charges. A mode's diffusivity sums its couplings to the others by the heat flux, and we gave that sum's delta function a Gaussian's standard deviation of 1.1 to 1.2 meV, which is four spacings of the lower half of the modes. The modes have Bose–Einstein statistics, and the structure is frozen at every temperature. Anharmonicity, the long free paths of sound waves, any electrons' heat and a film's interfaces are left out.", "known_error": "It usually reads low, and it failed its check on films. For about 55 bulk oxide glasses at room temperature, it gave a median 0.8 of the measured value, and 0.65 to 1.1 for eight in ten. About a quarter of those were measured as diffusivities, which we multiplied by our own heat capacities. For 19 oxide and nitride films the median was 0.8 too, but that range was 0.5 to 1.6, and it predicted the changes between one laboratory's films no better than assuming none. In–Zn and In–Ga–Zn oxides read 0.45 to 0.75, and no oxide of Hf or Zr could be checked. Other temperatures are nearly unchecked, and the cold values can be much lower still, as Si₃N₄'s was at 100 K.", "numerical_tests": "In tests on three to fourteen oxide cells each, other k-points, a higher cutoff or HSE06 moved the value at 300 K by under 2%. Twice the atoms moved Al₂O₃'s by 2%, and SiO₂'s by −1 ± 8%. VASP's force constants, with our own sum, agreed within 3% in two cells.", "cautions": ["Some of these results are doubtful; see the notes after them."], "at_300_k_w_per_m_k": 0.873, "its_standard_error_over_the_cells": 0.008, "by_cell_at_300_k_w_per_m_k": {"1": 0.845, "2": 0.881, "3": 0.86, "4": 0.882, "5": 0.869, "6": 0.904}, "thermal_diffusivity_at_300_k_mm2_per_s": 0.358, "by_temperature_w_per_m_k": {"100 K": 0.427, "150 K": 0.592, "200 K": 0.717, "250 K": 0.808, "300 K": 0.873, "400 K": 0.955, "500 K": 1.0, "600 K": 1.03}, "notes_on_the_results": {"cautions": ["In cell 1, the Bragg reflections are near or over our limit for a glass, so there may be some crystalline order.", "In cell 4, some interpolated modes away from Γ are imaginary, and are left out."]}}, "minimum_thermal_conductivity": {"method": "Cahill and Pohl's formula, for comparison, with the speeds of sound from Voigt's averages of VASP's r²SCAN+rVV10 elastic constants. For those a learned potential proposed how the ions follow a strain.", "known_error": "For about 75 oxides and nitrides, the value at 300 K was a median 1.0 times the measured one, and 0.7 to 1.6 for eight in ten. Such cells' Young's moduli average about a fifth under the measured ones, so the speeds are probably a tenth low.", "longitudinal_and_transverse_speeds_km_per_s": [5.34, 2.77], "at_300_k_w_per_m_k": 0.97, "at_high_temperature_w_per_m_k": 1.1}, "thermodynamics": {"method": "Our harmonic sums over the same r²SCAN+rVV10 modes of our DFT code, at constant volume.", "known_error": "They weren't checked against measurements. They leave out anharmonicity, expansion, the glass transition and the configurational entropy.", "heat_capacity_j_per_g_k": {"100 K": 0.126, "150 K": 0.188, "200 K": 0.238, "250 K": 0.275, "300 K": 0.302, "400 K": 0.337, "500 K": 0.357, "600 K": 0.369}, "vibrational_entropy_at_300_k_j_per_k_and_mole_of_atoms": 19.9, "zero_point_energy_mev_per_atom": 68.0}, "vibrations": {"method": "Our sums over the same harmonic r²SCAN+rVV10 modes and Allen–Feldman diffusivities of our DFT code, with the cells pooled. A participation ratio is 1 where all atoms share a mode's energy equally.", "known_error": "They weren't checked against measurements. In four cells of various glasses, VASP's wavenumbers agreed within about 5 cm⁻¹ (root mean square). So small a cell describes the lowest band poorly, and overstates a localised mode's participation ratio.", "columns": ["per cent of the modes", "their mean diffusivity in mm²/s", "per cent of the conductivity at 300 K", "their mean participation ratio at Γ", "per cent of the infrared intensity at Γ, by the Born charges of every cell"], "by_wavenumber_per_cm": {"0 to 50": [1.6, 1.009, 5.8, 0.17, 0.2], "50 to 100": [7.4, 0.512, 13.8, 0.23, 0.9], "100 to 150": [10.8, 0.408, 15.8, 0.26, 1.8], "150 to 200": [9.0, 0.37, 11.6, 0.31, 2.7], "200 to 250": [8.0, 0.305, 8.2, 0.33, 5.1], "250 to 300": [7.3, 0.26, 6.1, 0.33, 9.4], "300 to 350": [6.6, 0.294, 5.9, 0.33, 18.3], "350 to 400": [6.6, 0.342, 6.4, 0.33, 15.0], "400 to 450": [6.9, 0.35, 6.4, 0.33, 14.0], "450 to 500": [7.1, 0.335, 5.8, 0.32, 9.4], "500 to 550": [6.8, 0.306, 4.6, 0.31, 7.4], "550 to 600": [5.9, 0.285, 3.4, 0.29, 5.8], "600 to 650": [3.8, 0.298, 2.0, 0.26, 3.2], "650 to 700": [3.9, 0.303, 2.0, 0.27, 2.1], "700 to 750": [3.6, 0.262, 1.4, 0.2, 1.7], "750 to 800": [2.7, 0.179, 0.6, 0.14, 1.6], "800 to 850": [1.2, 0.072, 0.1, 0.06, 0.6], "850 to 900": [0.8, 0.048, 0.0, 0.03, 0.8], "900 to 950": [0.1, 0.049, 0.0, 0.02, 0.2]}}, "dielectric_response": {"method": "Perturbation theory in r²SCAN+rVV10 by our DFT code, on a shifted 2×2×2 mesh, with the ions' part from the harmonic modes at Γ. One soft mode can dominate that part in a cell, so these are medians over every cell.", "known_error": "These weren't themselves checked against measurements. In 356 oxide cells both constants were a median 2% above those of a method in VASP, whose static constant erred by about 25% against measured oxides. That one was 1.6 to 1.8 times too high for five of nine films with much La or Zr, and only 0.4 to 0.6 of the four highest measured constants, those of Nb₂O₅, SrTa₂O₆, LaLuO₃ and a bismuth borate.", "electronic_dielectric_constant": 6.4, "static_dielectric_constant": 30.5, "mean_born_charges_e": {"Hf": 4.91, "N": -3.43, "O": -2.79, "Zr": 5.01}}, "notes_on_the_results": {"remarks": ["1 of the 6 melts showed Bragg peaks at first, and ended amorphous only when cooled again, faster."]}, "run_times": ["r²SCAN+rVV10 relaxation, perturbation theory with a field and Allen–Feldman sums in our DFT code, 6 runs (96 to 104 atoms): 644 to 933 s each on 16 vCPUs (AMD EPYC)."]}